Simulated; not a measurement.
{"formula": "ScCu2Ga", "space_group": "Fm-3m", "property": "surface energy and work function", "of": {"face": "(1 1 0)", "termination": "ScCu2Ga, with ScCu2Ga at 2.17 Å beneath it as cut"}, "method": {"name": "r²SCAN on a slab", "program": "dft", "known_error": "In our r²SCAN tests, work functions were 0.2 eV too low on average and up to 0.7 (37 faces of 16 crystals), and five elements' mean surface energies within 21% of measurement; compounds' are untested."}, "notes": ["The surface stress is rough: in our test on one face of a metal, it went from 0.8 to 1.9 N/m with the mesh and the thickness.", "The cut breaks 15.0 Cu–Cu (3.07 Å), 15.0 Cu–Ga (2.66 Å), 15.0 Sc–Cu (2.66 Å) and 15.0 Sc–Ga (3.07 Å) bonds per nm², for the two new faces together.", "The slab is bare and stoichiometric. A learned potential (PET-OMat) chose its cut and starting positions, from which r²SCAN relaxed it. A reconstruction may have been missed, and no other thickness was tried."], "values": {"surface_energy_J_per_m2": 1.53, "work_function_eV": 3.9, "tensile_surface_stress_averaged_over_directions_N_per_m": 2.3, "outer_atoms_move_out_from_slab_middle_A": {"Sc": 0.17, "Cu": -0.06, "Ga": -0.1}}, "structure": {"cell": {"a": 6.132}, "sites": [["Sc", "4a", 0, 0, 0], ["Cu", "8c", 0.25, 0.25, 0.25], ["Ga", "4b", 0.5, 0.5, 0.5]], "relaxed_in": "r²SCAN", "starting_structure": "a measured one from the Crystallography Open Database", "slab": {"atoms": 28, "thickness_A": 15.2, "surface_cell": {"a": 4.34, "b": 6.13, "gamma": 90.0}}}, "ground_state": {"method": "r²SCAN", "program": "dft", "energy_above_hull_meV_per_atom": 21, "magnetic_order": "none"}, "run_times": {"this_property": ["The learned potential PET-OMat, first guess at the structure, which DFT may not use (4 atoms): 9 s on 4 vCPUs (AMD EPYC).", "The learned potential PET-OMat, screening and relaxations of candidate slabs, 3 runs (at most 112 atoms): from 31 s (1 face) to 2.5 min (8 faces) on 16 vCPUs, summing to 3.6 min.", "r²SCAN relaxation in a fixed cell, 4 runs (cell with vacuum): from 16 s (16 atoms, 81 k-points, 5 steps) to 41 s (40 atoms, 45 k-points, 5 steps) on 16 vCPUs (AMD EPYC), summing to 1.9 min.", "r²SCAN single point, 4 runs: from 22 s (20 atoms, 169 k-points, cell with vacuum) to 58 s (40 atoms, 91 k-points, cell with vacuum) on 16 vCPUs (AMD EPYC), summing to 2.5 min.", "r²SCAN single point, 4 runs: from 19 s (4 atoms, 3,211 k-points) to 63 s (4 atoms, 3,510 k-points) on 4 vCPUs, summing to 2.5 min.", "Together these used 2.3 vCPU-hours.", "These runs were for 4 cuts of its faces together."]}}